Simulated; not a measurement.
{"formula": "Sc4Co3In", "space_group": "P4/mmm", "property": "magnetic moments under pressure", "method": {"name": "r²SCAN, from cells of slightly less and more volume with the shape and atoms relaxed, at 0 K", "program": "dft", "known_error": "In our tests of r²SCAN on three strongly magnetic metals, the net moment's fall with pressure was within 12% of the measured one in two of them, but three times too small in YFe₂, and in 29 crystals whose d ln m/d ln V was 1 or more, another meta-GGA found no magnetic order in half, and typically differed by a factor of two in the rest."}, "notes": ["The remaining notes are on the crystal's structure and ground state.", "r²SCAN puts the magnetic metals Cr, Fe and Co too low in energy beside many of their compounds, so one that has been made can seem unstable, most of all where that element is among its competing phases.", "r²SCAN can give a metal moments that are too large, or that the real one lacks, and can choose the wrong order."], "values": {"log_moment_slope_with_log_volume": 1.45, "hydrostatic_bulk_modulus_GPa": 90.4}, "structure": {"cell": {"a": 3.199, "c": 13.564}, "sites": [["Sc", "2g", 0, 0, 0.1147], ["Sc", "2g", 0, 0, 0.3414], ["Co", "1c", 0.5, 0.5, 0], ["Co", "2h", 0.5, 0.5, 0.2353], ["In", "1d", 0.5, 0.5, 0.5]], "relaxed_in": "r²SCAN", "starting_structure": "a guess, made by putting other elements into another crystal's structure, and relaxing or resizing it with learned potentials"}, "ground_state": {"method": "r²SCAN", "program": "dft", "energy_above_hull_meV_per_atom": 1, "magnetic_order": "ferromagnetic"}, "notes_on_the_results": {"notes": ["With 2% less and more volume (steps of 0.02 in ln V), and the shape and atoms relaxed, in the same magnetic order, the pressure changes by +1.88 and −1.73 GPa, which is a bulk modulus of 90.4 GPa. Each 1% of volume changes a by 0.33% and c by 0.34%.", "The integral of the spin density's size, which is 0.86 μB per atom, changes by −2.93% when squeezed and by +2.86% when stretched, so d ln m/d ln V is 1.45. The net moment changes by −0.015 and +0.015 μB per formula unit."]}, "run_times": {"this_property": ["r²SCAN relaxation in a fixed cell, 7 runs (8 atoms, 676 k-points, spin-polarised): from 11 s (1 step) to 32 s (4 steps) on 16 vCPUs (AMD EPYC), summing to 2.2 min."]}}